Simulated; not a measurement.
{"formula": "Cu(O2)(SeO3)", "space_group": "P2_12_12_1", "property": "electric field gradients and quadrupole couplings", "method": {"name": "r²SCAN", "program": "dft", "known_error": "In our tests on 74 crystals, none a known magnet or with a U, 83 quadrupole couplings lay typically 10% from the measured ones, but small ones can be far off, and in four salts with nearly degenerate d orbitals Fe's Mössbauer splittings were mostly 1.6 to 3 times too large."}, "notes": ["The gradients are for atoms at rest. Vzz is the tensor's principal value of largest size. A coupling is the size of eQVzz/h, for the isotope's tabulated quadrupole moment Q (Stone, IAEA, INDC(NDS)-0833, 2021). A site's number counts its element's sites in the structure's order.", "The gradients are those of the magnetic state, whose order, uneven filling of the orbitals or slight distortion can give a site a gradient or an asymmetry that the structure's symmetry forbids. Where it makes a site's atoms differ, the largest is given. An NQR line leaves out the hyperfine field of that order, which would split it.", "The remaining notes are on the crystal's structure and ground state.", "r²SCAN can choose the wrong magnetic order, or give one to a crystal that really has none."], "caution": "The crystal's structure or ground state is in some doubt; see the notes after the results.", "structure": {"cell": {"a": 5.232, "b": 7.268, "c": 10.704}, "sites": [["Cu", "4a", 0.2571, 0.0343, 0.4028], ["Se", "4a", 0.0924, 0.1852, 0.1383], ["O", "4a", 0.0202, 0.0938, 0.2815], ["O", "4a", 0.0608, 0.7218, 0.9042], ["O", "4a", 0.0805, 0.6098, 0.8194], ["O", "4a", 0.0643, 0.9881, 0.0514], ["O", "4a", 0.2001, 0.7774, 0.3968]], "relaxed_in": "r²SCAN", "starting_structure": "a calculated one from the Alexandria database"}, "values": {"sites": {"Cu": {"Vzz_1e21_V_per_m2": -8.78, "asymmetry": 0.69, "Vzz_axis": "at 76° to its shortest bond (to O)", "isotope": "63Cu", "quadrupole_coupling_size_MHz": 46.7, "highest_NQR_line_MHz": 25.1}, "Se": {"Vzz_1e21_V_per_m2": -33.9, "asymmetry": 0.02}, "O1": {"Vzz_1e21_V_per_m2": 13.5, "asymmetry": 0.73, "isotope": "17O", "quadrupole_coupling_size_MHz": 8.38, "highest_NQR_line_MHz": 2.32}, "O2": {"Vzz_1e21_V_per_m2": 15.1, "asymmetry": 0.31, "isotope": "17O", "quadrupole_coupling_size_MHz": 9.33, "highest_NQR_line_MHz": 2.75}, "O3": {"Vzz_1e21_V_per_m2": 16.5, "asymmetry": 0.35, "isotope": "17O", "quadrupole_coupling_size_MHz": 10.2, "highest_NQR_line_MHz": 2.99}, "O4": {"Vzz_1e21_V_per_m2": 13.4, "asymmetry": 0.63, "isotope": "17O", "quadrupole_coupling_size_MHz": 8.29, "highest_NQR_line_MHz": 2.33}, "O5": {"Vzz_1e21_V_per_m2": 13.7, "asymmetry": 0.63, "isotope": "17O", "quadrupole_coupling_size_MHz": 8.5, "highest_NQR_line_MHz": 2.39}}}, "ground_state": {"method": "r²SCAN", "program": "dft", "energy_above_hull_meV_per_atom": 123, "magnetic_order": "antiferromagnetic"}, "notes_on_the_results": {"notes": ["By Löwdin's projections, Cu's d orbitals hold 9.26 electrons, and dxy + dx²−y² − (dxz + dyz)/2 − dz² is −0.56, with z along the axis of Vzz. These counts move charge from anions to cations, so they compare only between sites with like neighbours, and to about 0.03 electron. A positive imbalance makes Vzz more positive, but uneven p orbitals, which aren't counted, often outweigh it.", "The remaining notes are on the crystal's structure and ground state.", "Another structure of this formula, one from the Materials Project in space group P2_1/c, lies 39 meV per atom below the crystal.", "Without a U, the gap in r²SCAN of a compound with moments on an open d shell can be several times too narrow."]}, "run_times": {"this_property": ["r²SCAN single point with electric field gradients (28 atoms, 108 k-points, spin-polarised): 95 s on 16 vCPUs (AMD EPYC).", "r²SCAN single point (28 atoms, 108 k-points, spin-polarised): 2.3 min on 16 vCPUs (AMD EPYC).", "Together these used 62 vCPU-minutes."]}}